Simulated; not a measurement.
{"formula": "Y4SnSeS2", "space_group": "P2/m", "property": "orbital make-up of the electronic states", "method": {"name": "r²SCAN, with Löwdin's projections of the states", "program": "our DFT code", "known_error": "In our tests on 61 crystals, our DFT code and VASP agreed within 0.05 eV on a centre and 1 point on a share nine times in ten, but another choice of orbitals often changes a share by 10 to 60% of itself, and typically moves a centre by 0.1 eV, or by 0.3 for an early metal's d and 0.7 for a metal's p."}, "notes": ["Our DFT code projects the states on free atoms' orbitals, made orthogonal by Löwdin's method, and our own script averages over energy, so counts and shares are approximate.", "A shell's centre is the mean energy of the middle 80% of its filled states, over all its element's atoms, and its marks are the means around their 10% and 90% points. Its count includes its share of the bonds, so a formally empty shell has one too.", "Energies are from the Fermi level, and states are counted down to −17 eV. A shell may have gaps between its marks, so its centre is a mean and needn't be a level. Weight in a distant band can pull a mark far out, and the centre too.", "Densities of states are of both spins, and are converged to about 5%, except beside narrow peaks and in dips. Those at the Fermi level are averaged over about 0.1 eV, so beside a steep edge they take in its tail.", "The rest of the states lies in shells that aren't named, such as most elements' outer s, or in no orbital, as between the atoms. Most metals' empty p shells aren't projected on, so their neighbours' counts and shares take in part of that weight.", "The d shell of Y is wide enough to take in part of the neighbours' states, so its weight in the filled states and at the Fermi level can be too high.", "These states are calculated without spin–orbit coupling, which would split Se 4p and Sn 5p."], "structure": {"cell": {"a": 7.086, "b": 4.069, "c": 7.086, "beta": 109.36}, "sites": [["Y", "2m", 0.2455, 0, 0.7336], ["Y", "2n", 0.2604, 0.5, 0.2678], ["Sn", "1a", 0, 0, 0], ["Se", "1e", 0.5, 0.5, 0], ["S", "1f", 0, 0.5, 0.5], ["S", "1g", 0.5, 0, 0.5]], "relaxed_in": "r²SCAN", "starting_structure": "a calculated one from the Alexandria database"}, "values": {"filled_shells": {"Y 4d": {"electrons_per_atom": 2.1, "centre_eV": null, "lower_mark_eV": null, "upper_mark_eV": -0.4}, "Sn 5s": {"electrons_per_atom": 1.3, "centre_eV": -7.58, "lower_mark_eV": -8.1, "upper_mark_eV": -5.7}, "Sn 5p": {"electrons_per_atom": 3.2, "centre_eV": -1.86, "lower_mark_eV": -3.7, "upper_mark_eV": -0.9}, "Se 4p": {"electrons_per_atom": 4.6, "centre_eV": -4.69, "lower_mark_eV": -5.8, "upper_mark_eV": -3.8}, "S 3p": {"electrons_per_atom": 4.7, "centre_eV": -5.3, "lower_mark_eV": -6.1, "upper_mark_eV": -4.4}}, "states_at_the_fermi_level_per_eV_per_atom": 0.34, "mean_states_per_eV_per_atom_in_ranges_from_the_fermi_level": {"−1.5 to 0 eV": 0.28, "−0.3 to 0 eV": 0.4, "0 to 0.3 eV": 0.3, "0 to 1.5 eV": 0.51}, "shares_at_the_fermi_level_percent": {"Y 4d": 76, "Sn 5p": 8, "S 3p": 4, "Se 4p": 3, "the rest": 8}, "states_at_the_fermi_level_per_eV_per_atom_of_its_element": {"Y 4d": 0.51, "Sn 5s": 0.002, "Sn 5p": 0.23, "Se 4p": 0.074, "S 3p": 0.056}}, "ground_state": {"method": "r²SCAN", "program": "our DFT code", "energy_above_hull_meV_per_atom": 50, "magnetic_order": "none"}, "notes_on_the_results": {"notes": ["Part of Y 4d lies far down, among the s bands, which pull its lower mark down to −9.6 eV, and can pull its centre too, which comes out at −3.41 eV, so neither is given as a value.", "Within 1.5 eV of the Fermi level the density of states, per eV and atom and averaged over about 0.1 eV, is highest (0.80) at +1.45 eV. Within 1.5 eV of the Fermi level it is lowest (0.19) at −0.80 eV."]}, "run_times": {"this_property": ["Our DFT code, r²SCAN single point with density of states (8 atoms, 324 k-points, 1,600-point k-mesh for the density of states): 30 s on 16 vCPUs (AMD EPYC)."]}}